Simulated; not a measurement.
{"formula": "SrLaAuTeSe2", "space_group": "Cmcm", "property": "effective masses", "method": {"name": "r²SCAN+rVV10 without spin–orbit coupling or phonons, as the bare bands' conductivity masses, averaged over each edge's carriers at 300 K", "program": "The DFT code and BoltzTraP2 26.3.1", "known_error": "In our tests against HSE06 with spin–orbit coupling, r²SCAN's mean masses were 8% off for the electrons of 12 semiconductors and 13% off for the holes of nine, which were mostly too light."}, "notes": ["A carrier's mass is the harmonic mean over directions.", "The distance to the next band is the least at one k-point, among the states within 0.1 eV of the edge.", "Spin–orbit coupling on its heavy atoms can change the masses markedly.", "Coordinates of k are in the reciprocal axes of the conventional cell.", "The remaining notes are on the crystal's structure and ground state.", "The gap in r²SCAN+rVV10 is typically 20 to 30% too narrow, by our tests."], "structure": {"cell": {"a": 4.269, "b": 14.288, "c": 11.54}, "sites": [["Sr", "4c", 0, 0.2205, 0.25], ["La", "4a", 0, 0, 0], ["Au", "4c", 0, 0.5254, 0.25], ["Te", "4c", 0, 0.8995, 0.25], ["Se", "8f", 0, 0.361, 0.5709]], "relaxed_in": "r²SCAN+rVV10", "starting_structure": "a calculated one from the Open Quantum Materials Database"}, "values": {"electron_mass_mₑ": 0.82, "electron_masses_by_direction_mₑ": {"along a": 0.52, "along b": 1.1, "along c": 1.3}, "electron_density_of_states_mass_mₑ": 1.2, "effective_density_of_conduction_states_at_300_K_per_cm3": 3.4e+19, "conduction_bottom_at": "near k = (0, 0.67, 0)", "distance_to_the_next_conduction_band_eV": 0.0, "hole_mass_mₑ": 0.61, "hole_masses_by_direction_mₑ": {"along a": 0.25, "along c": 1.3, "along b": 9.3}, "hole_density_of_states_mass_mₑ": 1.2, "effective_density_of_valence_states_at_300_K_per_cm3": 3.4e+19, "valence_top_at": "zone-boundary point k = (0, 1, 0)", "distance_to_the_next_valence_band_eV": 0.13}, "ground_state": {"method": "r²SCAN+rVV10", "program": "dft", "energy_above_hull_meV_per_atom": 104, "magnetic_order": "none"}, "run_times": {"this_property": ["r²SCAN+rVV10 single point with band energies, 5 runs (12 atoms, 24 k-points): from 11 s (bands at 40 k-points) to 29 s (bands at 320 k-points) on 16 vCPUs (AMD EPYC), summing to 99 s.", "r²SCAN+rVV10 single point with band energies (12 atoms, 24 k-points, bands at 1 k-point): 15 s on 4 vCPUs (AMD EPYC).", "BoltzTraP2, band interpolation and Boltzmann transport (12 atoms, 6 bands, 331 irreducible k-points): 4 s on 4 vCPUs (AMD EPYC).", "Together these used 28 vCPU-minutes."]}}